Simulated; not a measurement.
{"formula": "SrO2", "space_group": "I4/mmm", "property": "relaxed structure and ground state", "method": {"name": "revPBE", "program": "dft", "in_general": "The crystal is relaxed with density functional theory in a plane-wave PAW code, using revPBE, a GGA functional, with spin. DFT starts from a learned potential's guess (PET-MAD or PET-OMat) where that lies near the starting structure, and from the starting structure too where the guess goes far. A few collinear magnetic orders are tried wherever a moment survives, and the relaxation keeps the starting symmetry unless such an order lowers it. All this is at 0 K, for perfectly ordered crystals, without zero-point energy, spin–orbit coupling, a Hubbard U or long-range dispersion forces."}, "values": {"volume_Å3_per_atom": 15.1, "density_g_per_cm3": 4.39, "formation_energy_eV_per_atom": -1.712, "band_gap_eV": 2.99, "least_direct_gap_eV": 3.19, "magnetic_order": "none"}, "structure": {"cell": {"a": 3.586, "c": 7.044}, "sites": [["Sr", "2a", 0, 0, 0], ["O", "4e", 0, 0, 0.3924]], "relaxed_in": "revPBE", "starting_structure": "a measured one from the Crystallography Open Database", "before_relaxation": {"space_group": "I4/mmm", "cell": {"a": 3.55, "c": 6.55}, "sites": [["Sr", "2a", 0, 0, 0], ["O", "4e", 0, 0, 0.397]]}}, "measured": ["Measured at an unlisted temperature: a = 3.550 Å and c = 6.550 Å (Zeitschrift für Kristallographie 92, 344, 1935; COD 1010114). Cells that old were often given in kX units, and so may be 0.2% too short. The relaxed volume is 9.7% larger. In the measured cell, the relaxed fractional coordinates put every atom within 0.03 Å of its measured place."], "notes_on_the_results": {"notes": ["Relaxed SrO₂: space group I4/mmm, 3 atoms in the primitive cell, 15.10 Å³ per atom, 4.39 g/cm³", "Neighbours: Sr has 10 O (8 at 2.65 and 2 at 2.76 Å). O has 1 O at 1.52 Å and 5 Sr (4 at 2.65 and 1 at 2.76 Å). The shortest Sr–Sr distance is 3.59 Å.", "Formation energy: −1.712 eV per atom, from fcc Sr (space group Fm-3m, ferromagnetic in revPBE, unlike the real metal) and O₂ molecules.", "Magnetism: no moments survive from a start with parallel spins.", "Band gap (revPBE): 2.99 eV, indirect, from the zone-boundary point k = (0, 0, 1) to a point near k = (0, 0, 0.64). The least direct gap is 3.19 eV, at a point near k = (0, 0, 0.72). Here k is in the reciprocal axes of the conventional cell."]}, "run_times": {"this_calculation": ["revPBE single point, 2 runs (3 atoms): 5 s (200 k-points, spin-polarised) and 6 s (864 k-points) on 4 vCPUs.", "revPBE relaxation (3 atoms, 200 k-points, 7 steps): 7 s on 4 vCPUs (AMD EPYC).", "revPBE single point with band energies, 3 runs (3 atoms, 200 k-points): from 3 s (bands at 25 k-points) to 5 s (bands at 106 k-points) on 4 vCPUs (AMD EPYC), summing to 11 s.", "Together these used 1.9 vCPU-minutes."]}}